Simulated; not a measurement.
{"formula": "Ca2NbVO6", "space_group": "P2_1/c", "property": "orbital make-up of the electronic states", "method": {"name": "r²SCAN+U (U = 1 eV on V), with Löwdin's projections of the states", "program": "our DFT code", "known_error": "In our tests on eleven compounds of Cr to Ni, VASP's U, which acts on other orbitals than our DFT code's, gave the d states 1 to 9 points more of the valence edge, in one made the lowest empty state another band's, and moved the d states' centre up by up to 0.4 eV and the anion's p down by up to 0.6 in the five where those were compared, while another choice of orbitals often changes a share by 10 to 60% of itself."}, "notes": ["Our DFT code projects the states on free atoms' orbitals, made orthogonal by Löwdin's method, and our own script averages over energy, so counts and shares are approximate.", "A shell's centre is the mean energy of the middle 80% of its filled states, over all its element's atoms, and its marks are the means around their 10% and 90% points. Its count includes its share of the bonds, so a formally empty shell has one too.", "What a shell has below the lowest energy that is counted, as in the 2s bands of N, O and F, is left out, so its count can be short.", "Energies are from the valence-band top, and states are counted down to −12 eV. A shell may have gaps between its marks, so its centre is a mean and needn't be a level. Weight in a distant band can pull a mark far out, and the centre too.", "The U lowers the filled states of the shell that it acts on and raises the empty ones, so these figures depend on its size.", "The shares of the highest filled and the lowest empty state are means over any states that are degenerate with them. Those within 0.3 eV can differ, since a flatter band nearby can outweigh that state.", "The rest of the states lies in shells that aren't named, such as most elements' outer s, or in no orbital, as between the atoms. Most metals' empty p shells aren't projected on, so their neighbours' counts and shares take in part of that weight.", "The empty d shell of Ca is projected on for the shares, and not for the counts.", "The d shell of Ca is wide enough to take in part of the neighbours' states, so its weight in the filled states can be too high.", "The remaining notes are on the crystal's structure and ground state.", "In our tests on oxides, the gap in r²SCAN with a U missed measured ones by 0.5 eV on average, and was about as often too wide as too narrow.", "r²SCAN+U can choose the wrong magnetic order, or give one to a crystal that really has none."], "caution": "The crystal's structure or ground state is in some doubt; see the notes after the results.", "structure": {"cell": {"a": 5.44, "b": 5.563, "c": 9.417, "beta": 125.25}, "sites": [["Ca", "4e", 0.2631, 0.048, 0.751], ["Nb", "2a", 0, 0, 0], ["V", "2d", 0.5, 0, 0.5], ["O", "4e", 0.1634, 0.0255, 0.2507], ["O", "4e", 0.2477, 0.7129, 0.0479], ["O", "4e", 0.3393, 0.2073, 0.0446]], "relaxed_in": "r²SCAN+U (U = 1 eV on V)", "starting_structure": "a calculated one from the Alexandria database"}, "values": {"filled_shells": {"Nb 4d": {"electrons_per_atom": 2.6, "centre_eV": -5.47, "lower_mark_eV": -6.3, "upper_mark_eV": -3.4}, "V 3d": {"electrons_per_atom": 3.1, "centre_eV": -2.43, "lower_mark_eV": -5.8, "upper_mark_eV": -0.1}, "O 2p": {"electrons_per_atom": 5.1, "centre_eV": -3.98, "lower_mark_eV": -6.0, "upper_mark_eV": -2.5}}, "shares_within_0.3_eV_of_the_valence_band_top_percent": {"V 3d": 72, "O 2p": 21, "Nb 4d": 4, "Ca 3d": 1, "the rest": 1}, "shares_within_0.3_eV_of_the_conduction_band_bottom_percent": {"V 3d": 66, "Nb 4d": 22, "O 2p": 10, "Ca 3d": 2, "the rest": 1}, "shares_of_the_highest_filled_state_percent": {"V 3d": 75, "O 2p": 21, "Ca 3d": 2, "the rest": 2}, "shares_of_the_lowest_empty_state_percent": {"V 3d": 62, "Nb 4d": 30, "O 2p": 6, "Ca 3d": 2, "the rest": 1}}, "ground_state": {"method": "r²SCAN+U", "program": "our DFT code", "energy_above_hull_meV_per_atom": 0, "magnetic_order": "antiferromagnetic"}, "notes_on_the_results": {"notes": ["The remaining notes are on the crystal's structure and ground state.", "The electrons with a U may settle in several states, and this is the lowest that a search found in this cell."]}, "run_times": {"this_property": ["Our DFT code, r²SCAN+U single point with density of states, 2 runs (40 atoms, 4×4×4 k-mesh, 392-point k-mesh for the density of states, spin-polarised): 3.6 to 4.7 min each on 16 vCPUs (AMD EPYC).", "Of these, the runs added for the analysis of the shells (methods run: r²SCAN+U) used 75 vCPU-minutes.", "Of these, the runs added for the analysis of the band edges (methods run: r²SCAN+U) used 57 vCPU-minutes.", "A calculation may also rest on runs that weren't added for it."]}}